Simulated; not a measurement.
{"formula": "SnO2", "space_group": "P4_2/mnm", "property": "Seebeck coefficient against doping and temperature", "of": {"carriers": "electrons"}, "method": {"name": "Boltzmann equation at a constant relaxation time, on HSE06's bands with spin–orbit coupling, as our own script fitted them to its levels and r²SCAN's", "program": "The DFT code and BoltzTraP2 26.3.1", "known_error": "In our only tests with gaps over 1 eV in r²SCAN, on three oxides and TiCoSb, whose gaps reach 2.2 eV, it fell short of all 14 measured coefficients, typically by a third."}, "notes": ["BoltzTraP2 interpolated the bands from 105 k-points that symmetry leaves distinct, and misses further points near the edges by about 1 meV.", "Each mass is that of one parabolic band with as many electrons and the same conductivity or Seebeck coefficient.", "The values without an axis are for grains of all orientations side by side.", "While one sign of carrier conducts, the coefficient depends on how the relaxation time changes with energy, and not on its length. The second set of values has scattering in proportion to the density of states, which in doped crystals missed measurements by more, nearly always falling short, and sometimes had the wrong sign.", "The highest power factor is sought among the dopings of 10¹⁷ to 10²¹ per cm³ that give the coefficient the carriers' own sign, and leave the Fermi level within 0.5 eV of the gap.", "Doping only moves the Fermi level in the static crystal's bands, which is crude at 10²¹ per cm³. Phonon drag and polarons are left out, and whether the crystal can be so doped or so heated isn't calculated.", "The remaining notes are on the crystal's structure and ground state.", "The gap of an oxide of Zn, Cd, In or tetravalent Sn in r²SCAN is often half the real one."], "caution": "Some of these results are doubtful; see the notes after them.", "structure": {"cell": {"a": 4.76, "c": 3.201}, "sites": [["Sn", "2a", 0, 0, 0], ["O", "4f", 0.3059, 0.3059, 0]], "relaxed_in": "r²SCAN", "starting_structure": "a measured one from the Crystallography Open Database"}, "values": {"net_doping_per_cm3": [1e+18, 1e+19, 1e+20, 1e+21], "seebeck_coefficient_microvolt_per_K": {"300 K": [-306, -130, -33, null], "600 K": [-395, -205, -66, null], "900 K": [-449, -255, -95, null]}, "seebeck_coefficient_with_scattering_by_density_of_states_microvolt_per_K": {"300 K": [-258, -94, -18, null], "600 K": [-346, -161, -38, null], "900 K": [-398, -207, -59, null]}, "seebeck_coefficient_by_axis_microvolt_per_K": {"a": {"300 K": [-306, -129, -33, null], "600 K": [-395, -205, -66, null], "900 K": [-448, -255, -95, null]}, "c": {"300 K": [-306, -130, -33, null], "600 K": [-395, -206, -66, null], "900 K": [-449, -255, -95, null]}}, "conductivity_over_relaxation_time_1e18_per_ohm_m_s": {"300 K": [0.12, 1.2, 11, null], "600 K": [0.12, 1.2, 11, null], "900 K": [0.11, 1.1, 10, null]}, "conductivity_over_relaxation_time_by_axis_1e18_per_ohm_m_s": {"a": {"300 K": [0.11, 1.1, 10, null], "600 K": [0.11, 1.1, 9.8, null], "900 K": [0.11, 1.0, 9.7, null]}, "c": {"300 K": [0.14, 1.4, 12, null], "600 K": [0.13, 1.3, 12, null], "900 K": [0.13, 1.3, 12, null]}}, "fermi_level_above_the_conduction_band_bottom_eV": {"300 K": [-0.02, 0.06, 0.32, null], "600 K": [-0.11, 0.03, 0.31, null], "900 K": [-0.21, -0.02, 0.3, null]}, "conductivity_mass_in_electron_masses": {"300 K": [0.23, 0.24, 0.26, null], "600 K": [0.24, 0.24, 0.27, null], "900 K": [0.25, 0.25, 0.27, null]}, "seebeck_mass_in_electron_masses": {"300 K": [0.23, 0.23, 0.24, null], "600 K": [0.23, 0.23, 0.24, null], "900 K": [0.24, 0.24, 0.24, null]}, "highest_power_factor_over_relaxation_time_1e10_W_per_m_K2_s": {"300 K": 2.0, "600 K": 5.5, "900 K": 10}, "doping_at_that_power_factor_per_cm3": {"300 K": 1e+19, "600 K": 3e+19, "900 K": 5e+19}, "seebeck_coefficient_at_that_power_factor_microvolt_per_K": {"300 K": -132, "600 K": -134, "900 K": -133}, "gap_of_these_bands_eV": 2.85}, "ground_state": {"method": "r²SCAN", "program": "dft", "energy_above_hull_meV_per_atom": 0, "magnetic_order": "none"}, "notes_on_the_results": {"notes": ["The bands are r²SCAN's, corrected by a fit to HSE06's own levels at 64 k-points. Near the edges the fit misses a point that is left out of it by about 3 meV, on average.", "The bands have a gap of 2.85 eV, against a gap of 1.77 eV in r²SCAN with spin–orbit coupling.", "Within 0.3 eV of their bottom, the conduction bands have minima at Γ (one valley).", "A null Seebeck coefficient at one doping is where the Fermi level would lie over 0.5 eV beyond the gap, which wasn't calculated."]}, "run_times": {"this_property": ["r²SCAN+SOC single point with band energies, 6 runs (6 atoms, 175 k-points): from 13 s (bands at 6 k-points) to 31 s (bands at 64 k-points) on 4 vCPUs, summing to 2.3 min.", "Gaussian-process model of a hybrid's correction to the bands, 3 runs: 2 s each on 4 vCPUs (AMD EPYC), summing to 6 s.", "HSE06+SOC single point with band energies, 2 runs (6 atoms, 64 k-points, light settings): 2.8 min (bands at 20 k-points) and 5.3 min (bands at 28 k-points) on 16 vCPUs (AMD EPYC).", "BoltzTraP2, band interpolation and Boltzmann transport (6 atoms, 6 bands, 105 irreducible k-points): 16 s on 4 vCPUs (AMD EPYC).", "BoltzTraP2, band interpolation and search for valleys (6 atoms, 6 bands, 105 irreducible k-points): 11 s on 4 vCPUs (AMD EPYC).", "Together these used 2.3 vCPU-hours."]}}